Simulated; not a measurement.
{"conductor": "Au (fcc)", "boundary": "Σ13 (510)[001] symmetric tilt boundary", "disorientation_deg": 22.6, "series": ["The resistance of grain boundaries in Au (fcc): symmetric tilt about [001]", "The resistance of the Σ13 (510)[001] symmetric tilt boundary in cubic conductors"], "method": "Landauer transmission at zero bias between two semi-infinite perfect crystals, from plane-wave PAW DFT in our DFT code, in r²SCAN, PBEsol, LAK (the meta-GGA of Lebeda, Aschebrock and Kümmel) and PBEsol+SOC (with spin–orbit coupling), all on one structure. The junction's potential comes from a slab of 239 atoms, with about 15 Å or more of each crystal, k-points that span 38 Å or more, a Gaussian smearing of 0.1 eV and no search for lower electronic states. Each crystal's potential comes from a bulk run of its own. The plane waves fade out smoothly around 420 eV in r²SCAN, 330 eV in PBEsol, 570 eV in LAK and 330 eV in PBEsol+SOC. The conductance per area, G, is averaged over the electrons' energies at 300 K, with the atoms at rest, and is summed over 435 inequivalent k-points in r²SCAN, which the program refined. With G₁ and G₂ the perfect crystals' ballistic conductances, the specific resistance is 1/G − (1/G₁ + 1/G₂)/2, a formula that takes the arriving electrons' directions to be randomised. 1 fΩ m² is 10⁻¹⁵ Ω m². In r²SCAN, PBEsol, LAK and PBEsol+SOC we left out the program's second self-consistent run, at 300 K and on refined k-points.", "structure_found_by": "The clean boundary is flat, ordered and at 0 K. 1,935 trials on interatomic potentials, ranked by the learned potential PET-MAD, proposed its forms. r²SCAN relaxed the best in a periodic bicrystal, whose boundaries are about 13 Å apart, and this is the lowest that ended soundly, or the simplest that ties with it. It was then set between two perfect crystals at r²SCAN's lattice, which were held at the offset of that bicrystal's grains, and r²SCAN relaxed the 19 Å between them again, in a slab with about 7 Å or more of each.", "tests": "On 15 ordered grain boundaries in 11 conductors, 25 Å of each crystal in the slab changed the resistance by at most 0.5%. Relaxing a region about 10 Å thicker around each of those boundaries changed its resistance by at most 2%. As a second code, SIESTA with TBtrans repeated 200 of our smaller ordered boundaries in PBEsol, on the same structures and by the same formula. Of those, 95 had a guest, and 183 were drawn at random. It gave no result on 2 more. Our DFT code's whole resistance differed from SIESTA's by a median 1.3%, and by at most 20%.", "lab_check": "This method missed its lab check. As a share of what measured polycrystals show for each boundary crossed, which is itself uncertain by up to twofold, the median resistance of clean coincidence boundaries was about 90% in Al, 20% in Cu and 20% in Ni. Against less certain measurements it was about 50% in Au and 80% in Mo. Aluminium's coherent twin resisted 9 times as much as in its one measurement, in each of two programs. Earlier studies by this method missed too, as real boundaries in bulk metals resisted more than the calculated ones.", "results": {"r²SCAN": {"specific_resistance_fOhm_m2": 0.166, "conductance_per_fOhm_m2": 0.7675, "perfect_crystal's_ballistic_conductance_per_fOhm_m2": 0.88, "percent_of_channels_reflected": 12.8, "program's_estimate_of_the_k_sum's_error_in_the_conductance_percent": 0.3}, "PBEsol": {"specific_resistance_fOhm_m2": 0.181, "conductance_per_fOhm_m2": 0.7582, "perfect_crystal's_ballistic_conductance_per_fOhm_m2": 0.879, "percent_of_channels_reflected": 13.8, "program's_estimate_of_the_k_sum's_error_in_the_conductance_percent": 0.3}, "LAK": {"specific_resistance_fOhm_m2": 0.152, "conductance_per_fOhm_m2": 0.7757, "perfect_crystal's_ballistic_conductance_per_fOhm_m2": 0.879, "percent_of_channels_reflected": 11.8, "program's_estimate_of_the_k_sum's_error_in_the_conductance_percent": 0.4}, "PBEsol+SOC": {"specific_resistance_fOhm_m2": 0.206, "conductance_per_fOhm_m2": 0.7443, "perfect_crystal's_ballistic_conductance_per_fOhm_m2": 0.879, "percent_of_channels_reflected": 15.3, "program's_estimate_of_the_k_sum's_error_in_the_conductance_percent": 0.4}}, "range_across_methods_as_percent_of_their_mean": 30.6, "resistivity_that_one_such_boundary_across_a_line_every_10_nm_would_add_uOhm_cm": {"r²SCAN": 1.66, "PBEsol": 1.81, "LAK": 1.52, "PBEsol+SOC": 2.06}, "copper_calculated_likewise": {"boundary": "Σ13 (510)[001] symmetric tilt boundary", "specific_resistance_fOhm_m2": {"r²SCAN": 0.111, "PBEsol": 0.111, "LAK": 0.115}, "this_boundary's_over_that": {"r²SCAN": 1.5, "PBEsol": 1.6, "LAK": 1.3}}, "the_boundary": {"about": "In r²SCAN, for the clean boundary in the periodic bicrystal. A bond joins atoms within 3.52 Å. An atom is disturbed if its neighbours lie, as a root mean square, over a tenth of the shortest bond from their places in either grain.", "lattice_constants_A": [4.124, 4.124, 4.124], "energy_J_m2": 0.407, "excess_volume_A3_per_A2": 0.32, "repeat's_area_A2": 86.7, "the_boundary's_plane_is": "no mirror or glide plane", "disturbed_atoms_per_nm2": 26.5, "net_bonds_missing_per_nm2": 16.1, "shortest_distances_A": {"bicrystal": {"Au–Au": 2.69}, "bulk": {"Au–Au": 2.92}}}, "its_electrons": {"method": "r²SCAN", "percent_reflected_at_0.15_eV_below_the_Fermi_level_at_it_and_0.15_eV_above": [12, 13, 14], "least_and_most_Bader_charge_e": {"between_the_crystals": {"Au": [-0.03, 0.01]}, "in_the_lower_crystal": {"Au": 0.0}}}, "structure": {"repeat_in_the_plane_A": [[8.249, 0.0, 0.0], [0.0, 10.5154, 0.0]], "lower_crystal": {"fills_the_heights_below_A": 3.74, "vectors_A": [[-4.1245, 0.0, 0.0], [0.0, -10.5154, 0.0], [2.0622, -2.0222, 0.4044]], "atoms_A": [["Au", 2.062, 4.136, 6.369]]}, "atoms_between_A": [["Au", 6.187, 5.754, 3.944], ["Au", 2.062, 5.754, 3.956], ["Au", 0.006, 3.736, 4.35], ["Au", 4.118, 3.736, 4.35], ["Au", 2.062, 1.715, 4.753], ["Au", 6.187, 1.712, 4.743], ["Au", 4.126, 10.203, 5.15], ["Au", -0.001, 10.203, 5.15], ["Au", 6.187, 8.18, 5.557], ["Au", 2.062, 8.185, 5.548], ["Au", -0.008, 6.154, 5.973], ["Au", 4.132, 6.154, 5.973], ["Au", 2.062, 4.124, 6.396], ["Au", 6.187, 4.112, 6.361], ["Au", 8.243, 2.101, 6.782], ["Au", 4.131, 2.101, 6.782], ["Au", 6.187, 0.118, 7.167], ["Au", 2.062, 0.093, 7.163], ["Au", 8.242, 8.601, 7.58], ["Au", 4.132, 8.601, 7.58], ["Au", 2.062, 6.585, 7.941], ["Au", 6.187, 6.555, 7.992], ["Au", 8.193, 4.486, 8.382], ["Au", 4.18, 4.486, 8.382], ["Au", 2.062, 2.437, 8.813], ["Au", 6.187, 2.464, 8.884], ["Au", -0.006, 0.515, 9.255], ["Au", 4.131, 0.515, 9.255], ["Au", 6.187, 9.092, 9.549], ["Au", 2.062, 9.057, 9.566], ["Au", 4.133, 6.918, 9.959], ["Au", -0.009, 6.918, 9.959], ["Au", 2.062, 4.848, 10.193], ["Au", 6.187, 4.853, 10.487], ["Au", 4.147, 2.833, 10.909], ["Au", 8.227, 2.833, 10.909], ["Au", 2.062, 0.989, 11.41], ["Au", 6.187, 1.056, 11.615], ["Au", 4.141, 9.525, 11.644], ["Au", 8.233, 9.525, 11.644], ["Au", 6.187, 7.48, 11.772], ["Au", 2.062, 7.385, 11.8], ["Au", 3.51, 4.945, 12.506], ["Au", 0.615, 4.945, 12.506], ["Au", 6.187, 5.174, 13.253], ["Au", 4.005, 1.344, 13.506], ["Au", 0.12, 1.344, 13.506], ["Au", 0.0, 7.495, 13.651], ["Au", 4.125, 7.495, 13.651], ["Au", 2.062, 9.641, 13.677], ["Au", 6.187, 9.717, 13.774], ["Au", 2.062, 3.209, 14.333], ["Au", 6.187, 2.782, 14.489], ["Au", 4.126, 5.083, 15.171], ["Au", 8.247, 5.083, 15.171], ["Au", 2.062, 7.178, 15.507], ["Au", 6.187, 7.199, 15.529], ["Au", 4.092, 9.317, 15.775], ["Au", 0.033, 9.317, 15.775], ["Au", 2.062, 0.795, 15.926], ["Au", 6.187, 0.644, 16.191], ["Au", 4.117, 2.63, 16.473], ["Au", 0.007, 2.63, 16.473], ["Au", 2.062, 4.701, 17.04], ["Au", 6.187, 4.68, 17.072], ["Au", 4.121, 6.798, 17.481], ["Au", 0.004, 6.798, 17.481], ["Au", 2.062, 8.873, 17.805], ["Au", 6.187, 8.831, 17.845], ["Au", 4.096, 0.329, 18.197], ["Au", 0.028, 0.329, 18.197], ["Au", 2.062, 2.301, 18.541], ["Au", 6.187, 2.294, 18.588], ["Au", 0.008, 4.316, 19.018], ["Au", 4.117, 4.316, 19.018], ["Au", 2.062, 6.379, 19.447], ["Au", 6.187, 6.376, 19.454], ["Au", 4.116, 8.418, 19.849], ["Au", 0.009, 8.418, 19.849], ["Au", 2.062, 10.437, 20.24], ["Au", 6.187, 10.431, 20.242], ["Au", 0.004, 1.929, 20.635], ["Au", 4.121, 1.929, 20.635], ["Au", 6.187, 3.94, 21.033], ["Au", 2.062, 3.937, 21.032], ["Au", 4.123, 5.966, 21.451], ["Au", 0.001, 5.966, 21.451], ["Au", 2.062, 8.001, 21.861], ["Au", 6.187, 8.002, 21.859], ["Au", 0.001, 10.026, 22.263], ["Au", 4.124, 10.026, 22.263]], "upper_crystal": {"fills_the_heights_above_A": 22.46, "vectors_A": [[4.1245, 0.0, 0.0], [0.0, 10.5154, 0.0], [-2.0622, 2.0222, 0.4044]], "atoms_A": [["Au", 6.187, 6.38, 19.427]]}}, "run_times": ["r²SCAN relaxation between two leads, in our DFT code (159 atoms): 293 s on 32 vCPUs (AMD EPYC 9755).", "r²SCAN transmission in our DFT code (239 atoms): 8,146 s on 32 vCPUs (Intel Xeon).", "PBEsol transmission in our DFT code (239 atoms): 15,183 s on 32 vCPUs (Intel Xeon).", "transmission in our DFT code, with no result as it passed its time limit: 36,004 s on 32 vCPUs (Intel Xeon).", "LAK transmission in our DFT code (239 atoms): 446 s on one H100.", "PBEsol+SOC transmission in our DFT code (239 atoms): 1,715 s on one H100."]}